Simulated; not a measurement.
{"formula": "Zr6NiSn2", "space_group": "P-62m", "property": "optical response and colour of a metal", "method": {"name": "r²SCAN", "program": "dft", "known_error": "In our tests on 21 metals, its reflectance near 633 nm missed the measured one by 4 percentage points in the median, but by 19 to 28 in copper, TiN and AuAl₂, and in an earlier test by 38 in VN."}, "notes": ["The spectrum is that of independent particles, without local fields or spin–orbit coupling. The free electrons' damping isn't calculated, but taken as 0.1 eV. The transitions between bands are smeared by 0.1 eV, and their lifetimes, which would smooth peaks and dips, are left out.", "A reflectance is a flat surface's at normal incidence, and the colour is that of its mirror reflection in daylight. They and ε are means over polarisations. The film is free-standing and has that mean ε, and the sunlight is AM1.5G. The sphere is far smaller than the wavelength, and a value for a range is a mean over photon energy. The dip is the lowest clear local minimum from 390 to 750 nm, and its place is only rough.", "The lowest plasmon is taken as the first energy at which ε₁ rises through zero with an ε₂ under 2, or under 5 if that zero is sharp. The strongest peak of energy loss can lie far higher. Over 8 eV ε₁ often grazes zero, so the plasmon can be many eV wide, and another zero could have counted. Its energy hasn't been tested against measurement."], "structure": {"cell": {"a": 7.93, "c": 3.556}, "sites": [["Zr", "3f", 0.3984, 0, 0], ["Zr", "3g", 0.7573, 0, 0.5], ["Ni", "1a", 0, 0, 0], ["Sn", "2d", "1/3", "2/3", 0.5]], "relaxed_in": "r²SCAN", "starting_structure": "a calculated one from the Materials Project"}, "values": {"unscreened_plasma_energy_of_free_electrons_eV": 3.66, "least_unscreened_plasma_energy_over_polarisations_eV": 2.09, "polarisation_of_plasmon_and_onset": "along c", "lowest_plasmon_eV": 16.23, "interband_onset_eV": null, "reflectance_percent": {"450 nm": 44, "550 nm": 50, "633 nm": 51, "650 nm": 52}, "permittivity_at_633_nm": {"ε1": 0.83, "ε2": 17}, "dip_in_reflectance": {"wavelength_nm": 390, "reflectance_percent": 43}, "interband_ε2": {"0.5 eV": 51, "0.75 eV": 29, "1 eV": 22, "1.25 eV": 29, "1.5 eV": 28, "2 eV": 17, "3 eV": 13, "5 eV": 9.7}, "colour_CIELAB": {"L*": 76, "a*": -1, "b*": 6, "C*": 6}, "sunlight_absorbed_by_an_opaque_piece_percent": 45, "daylight_through_a_10_nm_film_percent": 28, "width_of_hyperbolic_range_eV": 0.0, "absorption_of_a_small_sphere_in_water_um2_per_um3": {"400 to 700 nm": 16, "700 to 1350 nm": 5.1}, "mean_interband_ε2_from_800_to_2500_nm": 30}, "ground_state": {"method": "r²SCAN", "program": "dft", "energy_above_hull_meV_per_atom": 0, "magnetic_order": "none"}, "notes_on_the_results": {"notes": ["The free electrons' plasma energy is 3.66 eV (2.1 across c and 5.6 along c). The plasmon is given for light polarised along c, where the crystal conducts best. That polarisation's ε₁ first rises through zero at 1.20 eV, but with an ε₂ of 22 that is too damped to count as a plasmon. The lowest zero that is sharp, or has little loss, is the plasmon at 16.23 eV.", "Up to 8 eV, the mean ε₂ of the transitions between bands has a local peak of 31 at 1.4 eV. For light polarised along c, the ε₂ of the transitions between bands is already over 1 at 0.3 eV, the lowest energy that is looked at, so no onset is given. A clear window, in which it stays under 1 just above the plasmon, is looked for only where the plasmon lies under 5 eV.", "At 633 nm, by axis, ε is 3.6 + 18i across c and −4.7 + 17i along c. Depending on the polarisation, it reflects 48% across c and 57% along c, a contrast of 9 points.", "The absorption of a small sphere of it in water has no strong, clear peak between 0.5 and 5 eV, but rises to 54 μm² per μm³ by 5 eV. The sphere's plasmon needs ε₁ near −3.5 and a small ε₂.", "From 1.69 eV to 2.93 eV, ε₁ is negative for one polarisation and positive for another, and that is the widest of several such stretches. But to count as hyperbolic it has to be larger in size than ε₂ in both, and no such range is 0.05 eV wide. Within that stretch it comes nearest at 2.58 eV, where ε is 4.9 + 14i across c and −3.6 + 10i along c."]}, "run_times": {"this_property": ["r²SCAN single point with independent-particle optics (9 atoms, 432 k-points, 153 bands, k·p interpolation between the k-points): 1.9 min on 4 vCPUs (AMD EPYC)."]}}